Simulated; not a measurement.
{"material": "amorphous Si₅₆H₄₄ at 1.948 g/cm³", "nominal_atomic_percent": {"H": 44.0, "Si": 56.0}, "how_its_cells_were_made": "Learned potentials (NEPs) cooled 6 melts of about 146 atoms (starting temperature 2000 to 2300 K) at 17 to 280 K/ps, at the stated density. Of several coolings of each, the amorphous one of lowest energy was annealed by the learned potential PET-MAD. The amorphous ones were 6 from NEP89. VASP, in r²SCAN+rVV10 without spin, then relaxed each glass's atoms at 0 K. Springs hindered gas molecules from forming while it was hot. The density is an input. So fast a quench leaves far more dangling bonds than a real film has, and the composition may really crystallise or unmix.", "cell": "Number 1 of 6. One cell's values scatter about the glass's.", "atoms_in_the_cell": {"H": 64, "Si": 81}, "structure": {"method": "A learned potential's quench, last relaxed in r²SCAN+rVV10 by our DFT code.", "cubic_cell_side_angstrom": 12.587, "positions_angstrom": {"H": [[11.69, 9.63, 6.88], [10.43, 1.54, 5.6], [9.84, 0.9, 1.54], [7.19, 1.6, 2.48], [4.49, 7.91, 7.98], [11.49, 12.0, 5.93], [1.83, 7.4, 4.05], [8.75, 3.17, 1.58], [10.24, 3.69, 5.77], [0.34, 8.82, 1.82], [10.43, 11.61, 0.39], [3.38, 8.74, 10.18], [8.74, 12.36, 2.79], [2.25, 9.1, 1.81], [6.84, 6.02, 5.02], [9.93, 7.67, 6.64], [1.24, 8.71, 6.53], [11.01, 5.37, 3.12], [2.17, 11.57, 4.09], [7.33, 12.4, 10.78], [2.17, 9.87, 9.02], [7.45, 10.89, 4.04], [7.92, 10.47, 12.07], [8.69, 2.71, 3.95], [11.45, 9.78, 4.23], [5.58, 3.65, 6.46], [9.08, 5.82, 5.84], [1.26, 11.21, 12.41], [11.31, 7.79, 3.14], [6.26, 11.36, 8.67], [1.11, 9.51, 3.63], [12.06, 4.0, 4.18], [11.21, 3.34, 1.04], [11.12, 0.41, 3.41], [3.85, 8.65, 5.82], [6.55, 1.58, 5.76], [7.76, 3.86, 5.57], [9.29, 12.12, 4.94], [0.6, 8.0, 10.39], [4.71, 6.44, 6.38], [4.62, 4.73, 4.78], [0.88, 0.28, 10.85], [11.57, 6.84, 4.86], [5.06, 11.91, 10.68], [3.16, 11.62, 0.15], [0.88, 0.35, 5.3], [8.26, 2.8, 7.35], [11.91, 1.39, 8.02], [6.37, 9.33, 3.21], [5.87, 2.78, 4.02], [3.7, 12.26, 7.58], [0.96, 8.91, 12.33], [11.34, 7.8, 8.58], [6.06, 9.89, 10.51], [6.95, 4.13, 2.87], [2.61, 10.53, 6.6], [6.27, 9.35, 5.29], [4.92, 10.54, 6.94], [3.51, 0.23, 5.61], [6.55, 12.18, 6.44], [2.19, 7.07, 8.42], [9.98, 9.72, 7.96], [9.9, 9.86, 5.61], [12.22, 7.18, 7.15]], "Si": [[3.74, 3.7, 1.94], [3.21, 5.95, 1.8], [4.54, 0.2, 2.69], [0.05, 2.54, 7.37], [8.45, 11.76, 11.53], [8.25, 1.95, 8.58], [0.06, 5.06, 9.6], [1.24, 10.97, 8.61], [1.47, 3.13, 1.99], [5.43, 3.13, 0.4], [4.4, 7.29, 3.26], [2.83, 3.97, 11.24], [12.2, 12.16, 2.81], [8.76, 6.18, 9.61], [3.8, 1.93, 11.94], [5.52, 2.18, 6.66], [4.46, 0.6, 10.18], [1.09, 1.83, 5.42], [9.14, 12.46, 8.01], [8.88, 7.74, 3.57], [5.96, 1.87, 8.9], [2.65, 6.29, 12.12], [0.61, 3.47, 11.18], [3.89, 10.13, 5.97], [9.18, 8.57, 5.73], [0.21, 10.18, 12.22], [10.49, 4.85, 8.84], [0.52, 6.72, 11.13], [6.94, 1.47, 1.0], [7.17, 11.32, 7.49], [9.08, 0.97, 0.27], [9.43, 6.04, 0.49], [9.59, 5.67, 2.81], [8.83, 8.24, 0.12], [7.71, 5.28, 5.98], [5.75, 7.01, 11.52], [1.81, 5.33, 5.86], [9.56, 3.16, 10.11], [12.36, 7.5, 2.15], [8.37, 3.73, 2.91], [2.78, 0.16, 8.63], [7.09, 9.19, 6.53], [12.27, 6.23, 6.01], [3.37, 4.12, 9.0], [10.59, 1.42, 11.16], [0.2, 10.46, 4.31], [6.14, 4.72, 11.44], [6.62, 8.16, 0.68], [7.89, 11.15, 2.64], [12.04, 10.61, 10.06], [10.18, 0.12, 5.96], [9.42, 9.45, 2.0], [8.94, 8.38, 10.39], [4.5, 2.36, 3.64], [11.19, 4.29, 6.74], [4.96, 9.77, 0.53], [3.6, 9.32, 2.4], [1.37, 6.25, 3.18], [0.22, 1.28, 11.74], [0.96, 3.94, 4.12], [3.04, 0.33, 0.9], [3.81, 8.26, 11.53], [11.23, 10.71, 1.27], [8.44, 4.74, 11.43], [10.69, 9.04, 9.07], [6.97, 5.72, 8.14], [1.87, 5.62, 8.2], [5.98, 7.82, 8.03], [5.65, 4.15, 9.25], [0.9, 0.95, 1.41], [3.47, 1.72, 5.65], [3.96, 6.01, 5.17], [3.58, 11.1, 3.89], [12.41, 4.16, 0.67], [6.09, 11.83, 1.26], [11.7, 6.34, 0.3], [6.67, 8.59, 10.07], [0.51, 10.02, 6.59], [2.29, 2.33, 7.9], [10.22, 12.02, 10.01], [6.63, 7.88, 2.96]]}}, "density": {"method": "It's an input.", "g_per_cm3": 1.95}, "pressure": {"method": "The static pressure at that density, in r²SCAN+rVV10 by our DFT code.", "known_error": "It was within 1.5 GPa of VASP's in 19 films. It depends on the quench, and isn't a prediction of a deposited film's stress.", "gpa": 4.4}, "thermal_conductivity": {"method": "Calculated by the harmonic theory of Allen and Feldman, in r²SCAN+rVV10 without spin, by our plane-wave PAW DFT code. That relaxed the cell's atoms again at its volume, to 0.003 eV/Å, and found its force constants by perturbation theory, at 500 eV and the k-point (¼, ¼, ¼). They were interpolated to 4×4×4 wavevectors, with the long-ranged forces of the Born charges. A mode's diffusivity sums its couplings to the others by the heat flux, and we gave that sum's delta function a Gaussian's standard deviation of 1.1 meV, which is four spacings of the lower half of the modes. The modes have Bose–Einstein statistics, and the structure is frozen at every temperature. Anharmonicity, the long free paths of sound waves, any electrons' heat and a film's interfaces are left out.", "known_error": "It failed its check, and can read far too low. For 17 films of silicon nitride, silicon and carbon at room temperature, it gave a median 0.7 of the measured value, and 0.4 to 1.0 for eight in ten. It told them apart no better than one constant does. Hydrogenated silicon came out at a third of the measured value, and a bulk diamond-like carbon at under a tenth. Three carbon films read 0.8 to 1.5 at room temperature, and 0.4 to 0.9 at 100 K.", "at_300_k_w_per_m_k": 0.526, "along_x_y_and_z_at_300_k_w_per_m_k": [0.542, 0.499, 0.535], "by_temperature_w_per_m_k": {"100 K": 0.326, "150 K": 0.41, "200 K": 0.464, "250 K": 0.501, "300 K": 0.526, "400 K": 0.556, "500 K": 0.572, "600 K": 0.582}}, "dielectric_response": {"method": "Perturbation theory in r²SCAN+rVV10 by our DFT code, on a shifted 2×2×2 mesh, with the ions' part from the harmonic modes at Γ. One soft mode can dominate that part in a cell.", "known_error": "These weren't checked against measurements, and defect levels in a quenched cell's gap can inflate them. In 16 cells the electronic constant was a median 7% above that of a method in VASP, and the static one 11%.", "electronic_dielectric_constant": 9.35, "static_dielectric_constant": 11.1, "mean_born_charges_e": {"H": -0.58, "Si": 0.46}}, "run_times": ["r²SCAN+rVV10 relaxation, perturbation theory with a field and Allen–Feldman sums in our DFT code (145 atoms): 2,209 s on 16 vCPUs (AMD EPYC)."]}